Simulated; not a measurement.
{"formula": "CsCu3Zn2V2O10Cl", "space_group": "C2", "property": "effective masses", "method": {"name": "r²SCAN without spin–orbit coupling or phonons, as the bare bands' conductivity masses, averaged over each edge's carriers at 300 K", "program": "The DFT code and BoltzTraP2 26.3.1"}, "notes": ["A carrier's mass is the harmonic mean over directions.", "The distance to the next band is the least at one k-point, among the states within 0.1 eV of the edge.", "The moments are held in their order, which a real crystal may have lost at 300 K. Another order, even of nearly the same energy, can halve or double a heavy mass.", "The remaining notes are on the crystal's structure and ground state.", "r²SCAN can choose the wrong magnetic order, or give one to a crystal that really has none."], "caution": "Some of these results are doubtful; see the notes after them.", "structure": {"cell": {"a": 10.93, "b": 6.388, "c": 8.469, "beta": 90.07}, "sites": [["Cs", "2a", 0, 0, 0], ["Cu", "2b", 0, 0.5291, 0.5], ["Cu", "4c", 0.2463, 0.7613, 0.4999], ["Zn", "4c", 0.1671, 0.5068, 0.2255], ["V", "4c", 0.1683, 0.5073, 0.801], ["O", "4c", 0.0175, 0.5093, 0.7388], ["O", "4c", 0.1675, 0.5073, 0.464], ["O", "4c", 0.1711, 0.507, 0.9981], ["O", "4c", 0.2425, 0.2835, 0.7354], ["O", "4c", 0.2429, 0.7306, 0.7353], ["Cl", "2b", 0, 0.9559, 0.5]], "relaxed_in": "r²SCAN", "starting_structure": "a calculated one from the Open Quantum Materials Database"}, "values": {"electron_mass_mₑ": 4.1, "electron_masses_by_direction_mₑ": {"at 8° from c": 3.0, "at 8° from the normal to the bc plane": 4.1, "along b": 6.4}, "electron_density_of_states_mass_mₑ": 3.2, "effective_density_of_conduction_states_at_300_K_per_cm3": 1.4e+20, "distance_to_the_next_conduction_band_of_its_spin_eV": 0.07, "hole_mass_mₑ": 3.1, "hole_masses_by_direction_mₑ": {"at 8° from a": 2.6, "at 8° from the normal to the ab plane": 3.3, "along b": 3.5}, "hole_density_of_states_mass_mₑ": 2.7, "effective_density_of_valence_states_at_300_K_per_cm3": 1.1e+20, "distance_to_the_next_valence_band_of_its_spin_eV": 0.01}, "ground_state": {"method": "r²SCAN", "program": "dft", "energy_above_hull_meV_per_atom": 17, "magnetic_order": "antiferromagnetic", "kind_of_order_is_decided_in_this_method": false}, "notes_on_the_results": {"notes": ["The gap of these bands, 1.07 eV, is well under HSE06's, 3.21, but HSE06 can overstate the gaps of such compounds, so either may be the nearer.", "The magnetic cell is twice as large as the crystal's primitive cell. That folds the bands, so the next band can be the same one, brought from another wavevector.", "The remaining notes are on the crystal's structure and ground state.", "The crystal's relaxation began in space group P-3m1 with 19 atoms in the primitive cell, and didn't keep that symmetry.", "The magnetic order is undecided, since the lowest states are too close to rank with confidence.", "Without a U, the gap in r²SCAN of a compound with moments on an open d shell can be several times too narrow."], "on_the_method": {"known_error": "We have no test on magnets or on bands as narrow as its electrons' and holes', whose masses depend strongly on the functional, and whose real carriers often hop as small polarons."}}, "run_times": {"this_property": ["r²SCAN single point with band energies, 7 runs (38 atoms, 72 k-points, spin-polarised): from 52 s (bands at 30 k-points) to 8.9 min (bands at 160 k-points) on 16 vCPUs, summing to 31 min.", "BoltzTraP2, band interpolation and Boltzmann transport (38 atoms, 14 bands, 279 irreducible k-points): 4 s on 4 vCPUs (AMD EPYC).", "Together these used 8.4 vCPU-hours."]}}